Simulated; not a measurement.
{"formula": "Ca2CrWO6", "space_group": "P-1", "property": "magnetic ground state among collinear orders", "method": {"name": "r²SCAN+U (U = 1 eV on Cr and 3 eV on W)", "program": "dft", "known_error": "On oxides and halides with a U in our tests, it told rightly whether a magnet has a net moment or is an antiferromagnet in 158 of 184, missed measured ordered moments by 0.3 μB on average, and gave an order to 10 of 11 that really have none. Its competing phases and elements may have used any of our builds. Put on one zero, their energies agreed within 0.13 meV per atom in nine of ten, but about one magnetic run in fifty ended in another state."}, "notes": ["The moments are spins alone, and a site's is that within a sphere whose radius is about 0.4 of its atom's shortest bond. That holds only a third to three quarters of a 4d or 5d ion's spin.", "The values with spin–orbit coupling rest on a further run, with no atom moved and the spins started along c. All the others leave it out.", "The gap in r²SCAN+U may be too narrow, but a U on Mo or W can also open a gap in a crystal that is really a metal.", "The magnetic orders were compared without spin–orbit coupling, which is strong on W, and can change which is lowest."], "caution": "Some of these results are doubtful; see the notes after them.", "values": {"magnetic_order": "antiferromagnetic", "kind_of_order_is_decided_in_this_method": true, "net_moment_μB_per_formula_unit": 0.0, "site_moments_μB": {"Cr": [2.34, -2.34], "W": [0.41, -0.41]}, "with_spin_orbit": {"sizes_of_spin_moments_μB": {"Cr": 2.34, "W": 0.4}}, "without_it_on_the_same_k_points": {"sizes_of_spin_moments_μB": {"Cr": 2.34, "W": 0.41}}, "list_of_orders": [{"order": "the ground state's order (spins opposed in none of the Cr–W pairs at 3.82 Å, all at 3.86 Å and all at 3.89 Å)", "energy_meV_per_magnetic_atom": -13.6}, {"order": "spins opposed in none of the Cr–W pairs at 3.82 Å, none at 3.86 Å and all at 3.89 Å", "energy_meV_per_magnetic_atom": -12.7}, {"order": "spins opposed in 1/4 of the Cr–W pairs at 3.82 Å, 1/4 at 3.86 Å and 3/4 at 3.89 Å", "energy_meV_per_magnetic_atom": -9.4}, {"order": "spins opposed in half of the Cr–W pairs at 3.82 Å, half at 3.86 Å and half at 3.89 Å", "energy_meV_per_magnetic_atom": -9.3}, {"order": "Cr opposed to W (spins opposed in all of the Cr–W pairs at 3.82 Å, all at 3.86 Å and all at 3.89 Å)", "energy_meV_per_magnetic_atom": -4.6}, {"order": "parallel spins", "energy_meV_per_magnetic_atom": 0}]}, "structure": {"cell": {"a": 5.406, "b": 5.42, "c": 5.432, "alpha": 119.19, "beta": 119.31, "gamma": 90.79}, "sites": [["Ca", "2i", 0.2609, 0.7632, 0.5059], ["Cr", "1a", 0, 0, 0], ["W", "1e", 0.5, 0.5, 0], ["O", "2i", 0.158, 0.6608, 0.9164], ["O", "2i", 0.297, 0.202, 0.4967], ["O", "2i", 0.3068, 0.2035, 0.0013]], "relaxed_in": "r²SCAN+U (U = 1 eV on Cr and 3 eV on W)", "starting_structure": "a calculated one from the Materials Project"}, "ground_state": {"method": "r²SCAN+U", "program": "dft", "energy_above_hull_meV_per_atom": 42}, "notes_on_the_results": {"notes": ["By their coarse meshes of k-points, the list's energies can be several meV off.", "The crystal's relaxation moved far from the starting structure.", "The crystal's relaxation began in space group P1 with 10 atoms in the primitive cell, and ended within 0.03 Å of the higher symmetry of space group P-1.", "Another structure of this formula, one from the Materials Project in space group P2_1/c, lies 18 meV per atom below the crystal.", "The lowest calculated mixture of competing phases rests on the fitted energy of W, with which that metal's compounds are usually off by 0.1 eV for each of its atoms, and seldom by over 0.3. Alloys and other metal-rich compounds of W are left out in r²SCAN+U, and one of them might lower the mixture.", "Spins are parallel out to 3.80 Å, and opposed in all of the Cr–W pairs at 3.85 Å and in all at 3.90 Å. The spins form alternating (−1 1 1) layers, 2.7 Å apart. The pairs that O bridges at over 140° are Cr–O–W at 3.80 Å (156°), all parallel; and Cr–O–W at 3.85 Å (151°) and 3.90 Å (159°), all opposed.", "This is the lowest state found from 18 collinear starts. The list's distances and energies, per Cr or W atom, are from rougher runs with fewer k-points, on the structure relaxed from parallel spins. With the two compared states relaxed and with the full k-points, this state lies 24 meV per Cr or W atom below parallel spins. The list leaves out further states, from −9.3 up.", "The electrons with a U may settle in several states, and this is the lowest that a search found in this cell."]}}